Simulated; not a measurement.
{"formula": "MgGeO3", "space_group": "C2/c", "property": "Seebeck coefficient against doping and temperature", "of": {"carriers": "holes"}, "method": {"name": "Boltzmann equation at a constant relaxation time, on HSE06's bands with spin–orbit coupling, as our own script fitted them to its levels and r²SCAN's", "program": "The DFT code and BoltzTraP2 26.3.1", "known_error": "In our only tests with gaps over 1 eV in r²SCAN, on three oxides and TiCoSb, whose gaps reach 2.2 eV, it fell short of all 14 measured coefficients, typically by a third."}, "notes": ["BoltzTraP2 interpolated the bands from 305 k-points that symmetry leaves distinct, and misses further points near the edges by about 2 meV.", "Each mass is that of one parabolic band with as many holes and the same conductivity or Seebeck coefficient.", "The values without an axis are for grains of all orientations side by side. In so low a symmetry the axes are the conductivity's principal ones, which are found anew at each doping and temperature.", "While one sign of carrier conducts, the coefficient depends on how the relaxation time changes with energy, and not on its length. The second set of values has scattering in proportion to the density of states, which in doped crystals missed measurements by more, nearly always falling short, and sometimes had the wrong sign.", "Doping only moves the Fermi level in the static crystal's bands, which is crude at 10²¹ per cm³. Phonon drag and polarons are left out, and whether the crystal can be so doped or so heated isn't calculated.", "The remaining notes are on the crystal's structure and ground state.", "The gap in r²SCAN is typically 20 to 30% too narrow, by our tests."], "caution": "Some of these results are doubtful; see the notes after them.", "values": {"net_doping_per_cm3": [1e+18, 1e+19, 1e+20, 1e+21], "seebeck_coefficient_microvolt_per_K": {"300 K": [645, 448, 256, 108], "600 K": [748, 549, 353, 168], "900 K": [787, 588, 390, 194]}, "seebeck_coefficient_with_scattering_by_density_of_states_microvolt_per_K": {"300 K": [578, 380, 192, 54], "600 K": [681, 483, 288, 120], "900 K": [740, 542, 345, 162]}, "seebeck_coefficient_by_axis_microvolt_per_K": {"best conducting": {"300 K": [652, 454, 263, 116], "600 K": [757, 559, 362, 177], "900 K": [794, 596, 398, 201]}, "second": {"300 K": [614, 416, 223, 84], "600 K": [688, 490, 320, 130], "900 K": [751, 552, 354, 157]}, "third": {"300 K": [637, 439, 246, 59], "600 K": [716, 517, 292, 102], "900 K": [725, 526, 328, 131]}}, "conductivity_over_relaxation_time_1e18_per_ohm_m_s": {"300 K": [0.013, 0.13, 1.3, 13], "600 K": [0.012, 0.12, 1.2, 12], "900 K": [0.011, 0.11, 1.1, 10]}, "conductivity_over_relaxation_time_by_axis_1e18_per_ohm_m_s": {"best conducting": {"300 K": [0.031, 0.31, 3.1, 32], "600 K": [0.031, 0.31, 3.1, 31], "900 K": [0.029, 0.29, 2.9, 28]}, "second": {"300 K": [0.0051, 0.051, 0.48, 3.4], "600 K": [0.0032, 0.032, 0.31, 2.6], "900 K": [0.0024, 0.024, 0.24, 2.0]}, "third": {"300 K": [0.0041, 0.041, 0.4, 3.2], "600 K": [0.0032, 0.032, 0.31, 2.3], "900 K": [0.0022, 0.022, 0.21, 1.6]}}, "fermi_level_below_the_valence_band_top_eV": {"300 K": [-0.13, -0.07, 0.0, 0.1], "600 K": [-0.31, -0.2, -0.07, 0.07], "900 K": [-0.53, -0.35, -0.17, 0.03]}, "conductivity_mass_in_electron_masses": {"300 K": [2.1, 2.1, 2.1, 2.2], "600 K": [2.3, 2.3, 2.3, 2.4], "900 K": [2.5, 2.5, 2.6, 2.7]}, "seebeck_mass_in_electron_masses": {"300 K": [3.2, 3.3, 3.3, 4.0], "600 K": [3.6, 3.6, 3.6, 3.6], "900 K": [3.2, 3.2, 3.2, 3.1]}, "highest_power_factor_over_relaxation_time_1e10_W_per_m_K2_s": {"300 K": 15, "600 K": 34, "900 K": 40}, "doping_at_that_power_factor_per_cm3": {"300 K": 1e+21, "600 K": 1e+21, "900 K": 1e+21}, "seebeck_coefficient_at_that_power_factor_microvolt_per_K": {"300 K": 108, "600 K": 168, "900 K": 194}, "gap_of_these_bands_eV": 4.59}, "structure": {"cell": {"a": 9.603, "b": 8.932, "c": 5.162, "beta": 100.84}, "sites": [["Mg", "4e", 0, 0.0925, 0.25], ["Mg", "4e", 0, 0.7304, 0.25], ["Ge", "8f", 0.1997, 0.4052, 0.29], ["O", "8f", 0.116, 0.0904, 0.6309], ["O", "8f", 0.1172, 0.2566, 0.1182], ["O", "8f", 0.1389, 0.4302, 0.5982]], "relaxed_in": "r²SCAN", "starting_structure": "a measured one from the Crystallography Open Database"}, "ground_state": {"method": "r²SCAN", "program": "dft", "energy_above_hull_meV_per_atom": 0, "magnetic_order": "none"}, "notes_on_the_results": {"notes": ["The bands are r²SCAN's, corrected by a fit to HSE06's own levels at 41 k-points. Near the edges the fit misses a point that is left out of it by about 3 meV, on average.", "The bands have a gap of 4.59 eV, against a gap of 3.45 eV in r²SCAN with spin–orbit coupling.", "Within 0.3 eV of their top, the valence bands have maxima at the zone-boundary point k = (1, 0, 0) (one valley). Here k is in the reciprocal axes of the conventional cell. Valleys with a barrier of under 15 meV between them count as one.", "The highest power factor is sought among the dopings of 10¹⁷ to 10²¹ per cm³ that give the coefficient the carriers' own sign, and leave the Fermi level within 0.5 eV of the gap. At 300, 600 and 900 K it is still rising at one of those limits."]}, "run_times": {"this_property": ["r²SCAN+SOC single point with band energies, 6 runs (20 atoms, 48 k-points): from 22 s (bands at 11 k-points) to 3.3 min (bands at 87 k-points) on 16 vCPUs (AMD EPYC), summing to 11 min.", "Gaussian-process model of a hybrid's correction to the bands, 3 runs: 1 to 2 s each on 4 vCPUs (Intel Xeon), summing to 4 s.", "HSE06+SOC single point with band energies, 3 runs (20 atoms, 24 k-points, light settings): from 7.4 min (bands at 12 k-points) to 17 min (bands at 9 k-points) on 16 vCPUs (AMD EPYC), summing to 39 min.", "BoltzTraP2, band interpolation and Boltzmann transport (20 atoms, 9 bands, 305 irreducible k-points): 5 s on 4 vCPUs (Intel Xeon).", "BoltzTraP2, band interpolation and search for valleys (20 atoms, 9 bands, 305 irreducible k-points): 3 s on 4 vCPUs (Intel Xeon).", "Together these used 13 vCPU-hours."]}}